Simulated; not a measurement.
{"formula": "CoAuO2", "space_group": "P6_3/mmc", "property": "spin–orbit splittings at the band edges", "method": {"name": "r²SCAN with spin–orbit coupling", "program": "dft", "known_error": "In our tests on 11 semiconductors with no atom heavier than tellurium, r²SCAN's split-off energies were typically 5% under the measured ones (in Carrier and Wei, arXiv:cond-mat/0403409), while its gaps are usually too narrow, and its spin splittings have had only one test against measurement (Sakano et al., arXiv:1205.3005)."}, "notes": ["The bands, and so the gap, were made self-consistent with spin–orbit coupling, with no atom moved.", "The crystal has an inversion, which with time reversal keeps every level twofold, so no band's spins are split.", "Coordinates of k are in the reciprocal axes of the conventional cell.", "The remaining notes are on the crystal's structure and ground state.", "In a compound of low-spin Fe, Co or Ni without moments, the gap in r²SCAN+U can be too wide as well as too narrow.", "With spin–orbit coupling a gap in r²SCAN+U is usually too narrow, so it needn't be nearer the real one than the gap without."], "structure": {"cell": {"a": 2.89, "c": 12.145}, "sites": [["Co", "2a", 0, 0, 0], ["Au", "2c", "1/3", "2/3", 0.25], ["O", "4f", "1/3", "2/3", 0.0783]], "relaxed_in": "r²SCAN+U (U = 2.3 eV on Co)", "starting_structure": "a calculated one from the Materials Project"}, "values": {"r²SCAN_gap_without_the_coupling_eV": 0.58, "r²SCAN_gap_with_the_coupling_eV": 0.47, "valence_top_at": "M", "conduction_bottom_at": "near k = (0.35, 0, 0)", "valence_spin_splitting_meV": 0, "valence_spin_splitting_coefficient_α_eV_Å": 0, "conduction_spin_splitting_meV": 0, "conduction_spin_splitting_coefficient_α_eV_Å": 0}, "ground_state": {"method": "r²SCAN+U", "program": "dft", "energy_above_hull_meV_per_atom": 0, "magnetic_order": "none"}, "notes_on_the_results": {"notes": ["Without the coupling, neither edge is a threefold level that lies clear of the other bands, so no split-off energy is given."]}, "run_times": {"this_property": ["r²SCAN single point, 2 runs (8 atoms): 6 s (128 k-points) and 9 s (507 k-points) on 4 vCPUs (AMD EPYC).", "r²SCAN single point with band energies, 3 runs (8 atoms, 363 k-points): from 8 s (bands at 14 k-points) to 14 s (bands at 127 k-points) on 4 vCPUs (AMD EPYC), summing to 32 s.", "r²SCAN+SOC single point with band energies (8 atoms, 243 k-points, with a search for the band edges over many further k-points): 8 s on 16 vCPUs (AMD EPYC).", "Together these used 5.3 vCPU-minutes."]}}